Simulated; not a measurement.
{"material": "amorphous Cu₂₂.₅Nb₂₂.₅Ti₂₂.₅Zr₂₂.₅Co₁₀", "nominal_atomic_percent": {"Co": 10.0, "Cu": 22.5, "Nb": 22.5, "Ti": 22.5, "Zr": 22.5}, "how_its_cells_were_made": "The learned potential PET-OMat-S 1.0 cooled 6 melts of about 100 atoms (starting temperature 1800 to 2000 K) at 14 to 15 K/ps, with its pressure corrected to DFT's, to 45% of their starting temperature, and then to 300 K in a few ps. VASP, in r²SCAN at one k-point, with collinear spin from a ferromagnetic start, then relaxed each glass's atoms and volume at 0 K. So fast a quench leaves more disorder than a real glass has, and the composition may really crystallise or unmix.", "cell": "Number 2 of 6. One cell's values scatter about the glass's.", "atoms_in_the_cell": {"Co": 10, "Cu": 23, "Nb": 23, "Ti": 23, "Zr": 23}, "structure": {"method": "A learned potential's quench, relaxed in r²SCAN by VASP.", "cubic_cell_side_angstrom": 11.973, "positions_angstrom": {"Co": [[11.3, 10.52, 8.46], [7.52, 7.52, 3.63], [2.24, 5.63, 8.23], [0.53, 4.68, 2.42], [5.6, 8.21, 7.11], [10.24, 0.87, 8.2], [2.25, 10.66, 10.42], [0.02, 5.85, 9.27], [9.3, 2.79, 4.7], [4.3, 6.1, 11.87]], "Cu": [[5.03, 4.21, 3.53], [4.17, 3.81, 10.97], [6.67, 10.65, 6.47], [2.73, 1.18, 9.29], [3.24, 10.19, 3.72], [4.84, 1.98, 2.48], [7.85, 1.55, 10.74], [1.75, 9.32, 5.62], [3.93, 4.69, 6.41], [7.43, 7.15, 9.98], [11.0, 10.98, 0.76], [3.79, 8.89, 1.65], [5.68, 4.08, 7.96], [3.89, 8.97, 9.03], [2.96, 7.84, 3.73], [1.54, 1.74, 7.13], [4.2, 10.37, 11.71], [9.11, 10.58, 7.43], [0.11, 8.76, 1.25], [0.67, 6.85, 6.19], [6.25, 1.51, 0.46], [9.88, 10.19, 4.89], [1.87, 2.89, 10.94]], "Nb": [[0.56, 1.38, 1.36], [9.43, 11.26, 10.09], [11.34, 5.02, 4.61], [10.5, 5.64, 7.38], [11.63, 7.1, 11.28], [6.72, 11.08, 11.03], [1.25, 4.26, 6.49], [4.52, 1.09, 7.17], [9.95, 1.36, 0.56], [2.62, 0.65, 2.72], [5.55, 1.99, 9.64], [2.4, 11.93, 5.39], [2.54, 8.18, 11.31], [10.27, 3.27, 2.54], [0.31, 7.64, 3.74], [9.51, 5.33, 10.15], [6.93, 9.42, 8.98], [9.01, 8.9, 11.52], [11.46, 11.96, 6.22], [5.53, 8.27, 11.45], [10.0, 0.34, 3.16], [7.58, 10.65, 3.74], [5.51, 8.98, 4.41]], "Ti": [[1.69, 6.59, 1.5], [5.68, 4.04, 1.01], [1.85, 10.7, 0.77], [4.63, 11.36, 9.38], [9.98, 2.42, 10.06], [11.91, 9.76, 10.64], [5.31, 0.22, 4.76], [6.78, 4.4, 10.33], [3.21, 3.51, 8.56], [9.8, 9.25, 2.34], [0.28, 3.51, 8.94], [2.37, 5.33, 4.12], [11.39, 9.11, 6.49], [8.23, 11.27, 1.14], [8.43, 3.64, 0.4], [2.13, 5.48, 10.69], [9.87, 7.42, 4.59], [7.27, 0.33, 8.38], [7.64, 5.91, 7.96], [7.02, 8.82, 1.76], [8.67, 4.96, 5.6], [4.29, 10.16, 6.73], [10.82, 2.8, 6.57]], "Zr": [[7.46, 1.73, 2.9], [10.32, 6.31, 1.86], [8.5, 0.71, 5.78], [4.85, 6.58, 2.3], [6.44, 3.04, 5.66], [0.46, 2.11, 4.24], [8.38, 3.19, 8.06], [3.54, 1.1, 11.9], [4.68, 6.4, 9.13], [5.24, 11.2, 2.02], [1.27, 8.0, 8.71], [5.96, 6.16, 5.4], [9.93, 8.2, 8.93], [0.3, 0.67, 10.39], [7.69, 4.95, 3.08], [7.53, 6.36, 0.46], [8.04, 8.35, 6.29], [3.3, 7.33, 6.4], [1.75, 10.96, 8.01], [2.72, 3.74, 1.59], [11.65, 4.04, 11.92], [0.36, 10.72, 3.49], [3.46, 2.6, 4.83]]}}, "density": {"method": "The volume that VASP's r²SCAN gave after the learned potential's quench.", "known_error": "Against 31 measured amorphous metals it was 3% high on average, and its root-mean-square error in a change was 9%.", "g_per_cm3": 7.15}}